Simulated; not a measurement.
{"formula": "Ti3N", "space_group": "R-3c", "property": "orbital make-up of the electronic states", "method": {"name": "r²SCAN, with Löwdin's projections of the states", "program": "our DFT code", "known_error": "In our tests on 61 crystals, our DFT code and VASP agreed within 0.05 eV on a centre and 1 point on a share nine times in ten, but another choice of orbitals often changes a share by 10 to 60% of itself, and typically moves a centre by 0.1 eV, or by 0.3 for an early metal's d and 0.7 for a metal's p."}, "notes": ["Our DFT code projects the states on free atoms' orbitals, made orthogonal by Löwdin's method, and our own script averages over energy, so counts and shares are approximate.", "A shell's centre is the mean energy of the middle 80% of its filled states, over all its element's atoms, and its marks are the means around their 10% and 90% points. Its count includes its share of the bonds, so a formally empty shell has one too.", "What a shell has below the lowest energy that is counted, as in the 2s bands of N, O and F, is left out, so its count can be short.", "Energies are from the Fermi level, and states are counted down to −12 eV. A shell may have gaps between its marks, so its centre is a mean and needn't be a level. Weight in a distant band can pull a mark far out, and the centre too.", "Densities of states are of both spins, and are converged to about 5%, except beside narrow peaks and in dips. Those at the Fermi level are averaged over about 0.1 eV, so beside a steep edge they take in its tail.", "The rest of the states lies in shells that aren't named, such as most elements' outer s, or in no orbital, as between the atoms. Most metals' empty p shells aren't projected on, so their neighbours' counts and shares take in part of that weight."], "caution": "The crystal's structure or ground state is in some doubt; see the notes after the results.", "structure": {"cell": {"a": 5.131, "c": 14.483}, "sites": [["Ti", "18e", 0.3463, 0, 0.25], ["N", "6b", 0, 0, 0]], "relaxed_in": "r²SCAN", "starting_structure": "a calculated one, made by putting other elements into a structure from the Materials Project or the Crystallography Open Database and relaxing it with the learned potential PET-OMat"}, "values": {"filled_shells": {"Ti 3d": {"electrons_per_atom": 2.8, "centre_eV": -1.52, "lower_mark_eV": -5.1, "upper_mark_eV": -0.3}, "N 2p": {"electrons_per_atom": 4.2, "centre_eV": -5.17, "lower_mark_eV": -6.0, "upper_mark_eV": -3.7}}, "states_at_the_fermi_level_per_eV_per_atom": 0.75, "mean_states_per_eV_per_atom_in_ranges_from_the_fermi_level": {"−1.5 to 0 eV": 1.02, "−0.3 to 0 eV": 0.85, "0 to 0.3 eV": 0.58, "0 to 1.5 eV": 0.86}, "shares_at_the_fermi_level_percent": {"Ti 3d": 89, "N 2p": 3, "the rest": 8}, "states_at_the_fermi_level_per_eV_per_atom_of_its_element": {"Ti 3d": 0.89, "N 2p": 0.094}}, "ground_state": {"method": "r²SCAN", "program": "our DFT code", "energy_above_hull_meV_per_atom": 27, "magnetic_order": "none"}, "notes_on_the_results": {"notes": ["Within 1.5 eV of the Fermi level the density of states, per eV and atom and averaged over about 0.1 eV, is highest (1.53) at +0.75 eV. It stays above half of that from +0.58 to +1.38 eV. Within 1.5 eV of the Fermi level it is lowest (0.41) at +0.35 eV.", "The remaining notes are on the crystal's structure and ground state.", "Another structure of this formula, one from Alexandria in space group P6_322, lies 13 meV per atom below the crystal."]}, "run_times": {"this_property": ["Our DFT code, r²SCAN single point with density of states (8 atoms, 9×9×9 k-mesh, 16×16×16 k-mesh for the density of states): 15 s on 16 vCPUs (AMD EPYC)."]}}